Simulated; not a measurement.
{"material": "amorphous Ge₂₇As₂₅Te₂₉Se₁₉", "family": "infrared chalcogenide glasses", "design": {"base": "Ge", "second": "Te", "second_percent": 29, "third": "Se", "third_percent": 19, "fourth": "As", "fourth_percent": 25}, "nominal_atomic_percent": {"As": 25.0, "Ge": 27.0, "Se": 19.0, "Te": 29.0}, "method": "One cell of this glass, which learned potentials quenched from the melt and DFT then relaxed. One cell's values scatter about the glass's. The melts were cooled under a load, which was chosen to bring six trial glasses near their measured densities. So fast a quench leaves more disorder than a real glass has, and the composition may really crystallise or unmix. VASP then calculated the cells in r²SCAN+rVV10 at one k-point, without spin. A cell counts as relaxed if no force is over 0.15 eV/Å. A learned potential proposes how the ions follow a strain or a field, and directions in which it slides are pinned. That can leave one cell's modulus a fifth too high. The moduli are Voigt's averages, an upper bound. Neighbours are counted within 0.4 Å of the sum of their covalent radii but not across four-membered rings, and their means are over the atoms. The mean bond length averages each kind of bond's median. The formation energy is from the elements' crystals and molecules, whose runs had their own cutoff and k-meshes, with no correction. The electrons' responses are plain r²SCAN's. The spectrum is of independent electrons on a finer mesh, with the empty bands raised by HSE06's shift. Tauc's line is fitted where α is 100,000 to 400,000 per cm. The index is at 1550 nm, from that spectrum alone. The index leaves out the defects' absorption, below the Tauc gap or under 0.25 eV in r²SCAN. A nearly gapless cell's index can be a fifth from the others'.", "check_against_measurements": {"summary": "Against measurements on chalcogenide films and glasses, this method's mean error, and its root-mean-square error in a change, were: density 3% low and 4% (32 cases, and 1 with no value); Young's modulus 14% low and 20% (32 cases); index 7% high and 11% (18 cases); dielectric constant κ 4% high and 24% (8 cases, and 2 with no value); Tauc gap 22% low and 29% (27 cases). Over amorphous materials of all sorts, they were 1% high and 2% for 50 bond lengths, and 1% high and 13% for 53 coordination numbers. Between like materials the Tauc gap did no better than predicting no change. There were too few cases to judge dielectric constant κ. No formation energy or thermal conductivity was compared.", "properties": {"density": {"bar": "met", "least_change_taken_as_resolved": "10%"}, "Young's modulus": {"bar": "missed, with an error in a change of 20%, against a bar of 13% and 44% for predicting no change", "least_change_taken_as_resolved": "22%"}, "refractive index": {"bar": "missed, with an error in a change of 11%, against a bar of 3.5% and 22% for predicting no change", "least_change_taken_as_resolved": "13%"}, "mean bond length": {"bar": "missed, with an error in a change of 2.7% among films, against a bar of 2% and 22% for predicting no change", "least_change_taken_as_resolved": "4%"}, "mean coordination number": {"bar": "missed, with an error in a change of 13% (15% among films), against a bar of 10% and 69% for predicting no change", "least_change_taken_as_resolved": "17%"}}, "failed": {"Tauc gap, between like materials": "an error in a change of 29%, against a bar of 9% and 24% for predicting no change"}}, "atoms_in_the_cell": {"As": 24, "Ge": 26, "Se": 18, "Te": 28}, "density_g_per_cm3": 5.028, "youngs_modulus_gpa": 23.079, "mean_coordination": 2.771, "mean_bond_length_angstrom": 2.538, "formation_energy_ev_per_atom": 0.006, "bulk_modulus_gpa": 19.666, "shear_modulus_gpa": 8.846, "failures": [], "structure_from_the_learned_potential": {"cubic_cell_side_angstrom": 14.168, "positions_angstrom": {"As": [[7.576, 5.152, 13.471], [1.517, 11.991, 13.371], [1.929, 7.463, 1.018], [11.766, 9.837, 11.73], [3.68, 9.461, 12.407], [2.948, 5.685, 11.598], [12.773, 4.999, 6.685], [1.372, 8.705, 13.136], [9.097, 4.684, 8.383], [9.393, 2.439, 1.873], [0.722, 6.743, 11.842], [9.738, 2.834, 11.926], [12.078, 7.821, 10.298], [13.205, 3.658, 12.136], [14.114, 2.248, 10.276], [3.829, 7.786, 10.65], [7.454, 14.013, 7.989], [12.149, 13.539, 5.601], [0.27, 14.128, 13.234], [11.689, 2.002, 13.233], [0.304, 7.821, 9.647], [10.003, 5.198, 12.624], [6.635, 4.6, 11.187], [13.931, 11.849, 5.106]], "Ge": [[0.836, 3.964, 7.067], [3.511, 13.035, 3.362], [13.44, 1.323, 4.868], [13.081, 6.921, 5.092], [10.438, 10.461, 1.067], [3.748, 8.474, 8.144], [8.854, 4.347, 3.705], [6.022, 6.821, 10.384], [5.101, 10.935, 6.127], [8.998, 11.256, 5.523], [4.841, 0.337, 10.491], [10.134, 14.077, 2.481], [1.557, 9.639, 6.807], [8.787, 5.684, 10.604], [5.751, 5.187, 2.81], [14.015, 10.962, 11.784], [7.49, 8.852, 7.803], [3.556, 2.37, 4.417], [2.54, 5.896, 4.471], [10.631, 1.027, 8.384], [3.664, 6.247, 13.939], [0.991, 12.852, 3.214], [1.671, 0.91, 11.471], [7.682, 12.121, 1.159], [10.645, 9.421, 4.599], [11.015, 8.628, 8.176]], "Se": [[3.373, 9.691, 5.104], [4.558, 6.979, 3.807], [1.961, 3.956, 3.327], [1.228, 4.079, 9.416], [11.549, 11.123, 3.086], [7.868, 6.158, 2.358], [4.695, 4.34, 0.782], [7.8, 13.493, 3.072], [12.616, 13.93, 7.91], [5.228, 10.487, 8.497], [11.39, 3.416, 1.022], [12.579, 9.058, 6.319], [7.015, 9.731, 5.273], [8.207, 9.818, 1.602], [1.24, 12.125, 6.937], [2.732, 5.359, 6.77], [1.085, 10.094, 9.896], [0.966, 7.703, 4.172]], "Te": [[5.388, 12.291, 14.104], [6.441, 3.357, 4.505], [4.433, 10.908, 2.207], [7.764, 2.504, 13.914], [4.74, 13.461, 5.674], [0.328, 11.123, 1.362], [5.798, 1.789, 8.558], [9.936, 12.85, 14.043], [1.396, 1.497, 6.396], [11.711, 8.519, 14.001], [11.343, 3.506, 9.197], [9.013, 1.235, 6.34], [8.181, 8.261, 10.759], [11.83, 3.41, 4.859], [5.411, 8.166, 13.929], [5.731, 6.547, 7.787], [9.026, 14.058, 10.155], [3.899, 1.042, 2.078], [12.839, 13.344, 11.297], [3.905, 1.987, 12.287], [0.95, 3.571, 13.95], [14.033, 0.886, 2.418], [9.719, 10.885, 8.181], [11.222, 7.161, 3.237], [9.605, 6.778, 6.883], [6.556, 12.728, 11.247], [14.06, 5.795, 1.075], [2.613, 13.274, 9.864]]}}, "structure_relaxed_by_dft": {"cubic_cell_side_angstrom": 14.206, "positions_angstrom": {"As": [[7.698, 5.37, 13.5], [1.578, 12.0, 13.431], [2.041, 7.42, 1.029], [11.782, 9.74, 11.76], [3.55, 9.56, 12.477], [3.038, 5.772, 11.512], [12.75, 4.846, 6.752], [1.306, 8.604, 13.21], [9.065, 4.528, 8.41], [9.403, 2.931, 2.035], [0.749, 6.612, 11.898], [9.766, 2.886, 11.982], [12.06, 7.689, 10.344], [13.324, 3.648, 12.228], [14.094, 2.172, 10.356], [3.825, 7.949, 10.637], [7.452, 13.971, 8.076], [12.187, 13.279, 5.698], [0.293, 14.098, 13.342], [11.727, 2.037, 13.317], [0.246, 7.71, 9.713], [10.096, 5.277, 12.56], [6.591, 4.761, 11.306], [14.118, 11.741, 5.265]], "Ge": [[0.812, 3.893, 7.163], [3.504, 13.087, 3.346], [13.46, 1.086, 5.023], [13.07, 6.663, 5.063], [11.021, 10.885, 0.98], [3.759, 8.664, 8.126], [9.085, 5.037, 3.844], [6.047, 6.978, 10.37], [5.063, 11.072, 5.997], [8.801, 11.39, 4.235], [4.856, 0.373, 10.541], [9.917, 0.385, 2.622], [1.513, 9.794, 6.884], [8.789, 5.688, 10.561], [5.784, 5.356, 2.842], [14.06, 10.858, 11.921], [7.591, 9.124, 7.617], [3.867, 2.194, 4.343], [2.514, 5.798, 4.51], [10.669, 0.894, 8.44], [3.782, 6.29, 13.896], [1.0, 12.801, 3.262], [1.665, 0.853, 11.532], [7.674, 12.506, 1.106], [10.567, 9.097, 4.491], [10.99, 8.471, 8.185]], "Se": [[3.25, 9.826, 5.087], [4.459, 7.034, 3.878], [2.2, 3.813, 3.344], [1.199, 4.006, 9.536], [12.027, 10.541, 3.202], [7.781, 6.608, 2.493], [4.874, 4.455, 0.77], [7.554, 13.661, 3.208], [12.6, 13.726, 8.014], [5.365, 10.594, 8.378], [11.492, 3.524, 1.012], [12.47, 8.77, 6.233], [6.931, 9.846, 5.083], [8.565, 10.354, 1.848], [1.319, 12.284, 7.124], [2.653, 5.373, 6.846], [0.967, 9.988, 9.935], [0.884, 7.555, 4.175]], "Te": [[5.367, 12.152, 14.145], [6.385, 3.409, 4.373], [4.45, 10.909, 2.271], [7.891, 2.715, 14.019], [4.672, 13.63, 5.695], [0.352, 11.045, 1.388], [5.829, 1.77, 8.576], [9.565, 13.872, 14.184], [1.27, 1.424, 6.625], [11.614, 8.427, 13.984], [11.378, 3.451, 9.274], [9.033, 1.134, 6.415], [8.302, 8.305, 10.604], [11.805, 3.134, 5.06], [5.386, 8.343, 13.902], [5.605, 6.682, 7.78], [9.047, 14.017, 10.233], [3.969, 0.973, 1.932], [12.839, 13.244, 11.515], [3.854, 2.122, 12.208], [1.037, 3.463, 14.03], [13.992, 0.785, 2.532], [9.89, 10.784, 7.956], [11.288, 6.723, 3.085], [9.467, 6.614, 6.915], [6.53, 12.763, 11.27], [0.058, 5.689, 1.137], [2.675, 13.234, 9.995]]}}, "run_times": ["melt and quench on a learned NEP in LAMMPS, and an anneal on PET-MAD-S 1.6, 6 runs (96 to 104 atoms): 1,027 to 1,681 s each on 4 vCPUs (AMD EPYC).", "r²SCAN+rVV10 relaxation in VASP, 6 runs (96 to 104 atoms): 466 to 2,291 s each on 16 vCPUs (AMD EPYC).", "r²SCAN response to a field in VASP, 4 runs (96 to 104 atoms): 2,723 to 4,114 s each on 16 vCPUs (AMD EPYC).", "r²SCAN+rVV10 force constants in VASP, 4 runs (96 to 104 atoms): 409 to 952 s each on 16 vCPUs (AMD EPYC, Intel Xeon).", "r²SCAN+rVV10 elastic constants in VASP, 6 runs (96 to 104 atoms): 875 to 1,734 s each on 16 vCPUs (AMD EPYC, Intel Xeon).", "HSE06 levels in VASP, 4 runs (96 to 104 atoms): 191 to 206 s each on 16 vCPUs (AMD EPYC, Intel Xeon).", "r²SCAN optical spectrum in VASP, 4 runs (96 to 104 atoms): 421 to 758 s each on 16 vCPUs (AMD EPYC)."]}